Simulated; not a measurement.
{"formula": "Sm5Ga3", "space_group": "I4/mcm", "property": "electron–phonon coupling and superconductivity", "method": {"name": "An attempt at harmonic phonons and their coupling to the electrons by linear response in r²SCAN, without spin–orbit coupling", "program": "our DFT code", "known_error": "In our tests, several metals that have been made had an imaginary phonon in PBEsol, and of the 48 that didn't, three had one in r²SCAN."}, "notes": ["The run wasn't on the structure given, but on the one to which it relaxes again in r²SCAN without moments.", "The remaining notes are on the crystal's structure and ground state.", "Sm is calculated as trivalent, with its 4f electrons held in the core, so their moment and levels are left out. Its PAW file is pslibrary's, regenerated with an added f projector that was set by agreement with VASP."], "caution": "The crystal's structure or ground state is in some doubt; see the notes after the results.", "values": {"electron_phonon_coupling_lambda": null, "superconducting_temperature_without_4f_moments_K": null}, "structure": {"cell": {"a": 7.767, "c": 14.418}, "sites": [["Sm", "4c", 0, 0, 0], ["Sm", "16l", 0.1732, 0.6732, 0.1479], ["Ga", "4a", 0, 0, 0.25], ["Ga", "8h", 0.3821, 0.8821, 0]], "relaxed_in": "r²SCAN", "starting_structure": "a calculated one from the Materials Project"}, "ground_state": {"method": "r²SCAN", "program": "our DFT code", "energy_above_hull_meV_per_atom": 12, "magnetic_order_without_4f_moments": "ferromagnetic", "kind_of_order_is_decided_in_this_method": false}, "notes_on_the_results": {"notes": ["No value is given. The ground state has moments, which a run in PBEsol didn't keep, and this calculation is of the crystal without them.", "In r²SCAN it has an imaginary harmonic phonon, of 5.6i meV at q = (0.33, 0, 1) in the reciprocal axes of the cell that is given. The crystal may distort, or be held by its atoms' own motion, or the functional may be wrong. In that phonon, Sm has 92% of the atoms' mean square displacement. That displacement is 77% along c and 23% in the plane of a and b. Of the mean square motion between Sm and its nearest neighbours (Ga and Sm), 4% is along the bonds and the rest across them.", "The remaining notes are on the crystal's structure and ground state.", "Another structure of this formula, a measured one (COD 2015028) in space group P4/ncc, lies 10 meV per atom below the crystal.", "The magnetic order is undecided, since the lowest states are too close to rank with confidence. DFT often gives a metal weak moments, outside its 4f shells, that the real one lacks, so this one's may not be real. In the real crystal, ordered 4f spins can induce such weak moments, and set their order."]}, "run_times": {"this_property": ["Our DFT code, r²SCAN single point, 2 runs (16 atoms): 16 s (3×3×3 k-mesh) and 48 s (200 k-points) on 4 vCPUs (Intel Xeon).", "Our DFT code, r²SCAN relaxation (16 atoms, 5×5×5 k-mesh, 4 steps): 18 s on 16 vCPUs (Intel Xeon).", "Our DFT code, r²SCAN DFPT electron–phonon coupling with its ground state, Boltzmann resistivity and Eliashberg equations, stopped early after an imaginary phonon (16 atoms, 72 k-points, 9-point q-mesh): 6.5 min on 60 vCPUs (Intel Xeon).", "Together these used 6.6 vCPU-hours."]}}